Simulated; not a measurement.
{"formula": "SrCuMgF6", "space_group": "P-31c", "property": "magnetic ground state among collinear orders", "method": {"name": "r²SCAN", "program": "dft", "known_error": "On insulators without a U in our tests, it told rightly whether a magnet has a net moment or is an antiferromagnet in 124 of 135, missed measured ordered moments by 0.4 μB on average, and gave an order to 9 of 22 that really have none. Its competing phases and elements may have used one too. Put on one zero, their energies agreed within 0.13 meV per atom in nine of ten, but about one magnetic run in fifty ended in another state."}, "notes": ["The moments are spins alone, and a site's is that within a sphere whose radius is about 0.4 of its atom's shortest bond."], "caution": "Some of these results are doubtful; see the notes after them.", "values": {"magnetic_order": "ferromagnetic", "kind_of_order_is_decided_in_this_method": false, "net_moment_μB_per_formula_unit": 1.0, "magnetisation_T": 0.094, "site_moments_μB": {"Cu": 0.79, "F": [0.06, 0.02]}, "list_of_orders_from_another_structure_or_filling": [{"order": "spins opposed in none of the Cu–Cu pairs at 5.16 Å, none at 5.30 Å and all at 5.97 Å", "energy_meV_per_magnetic_atom": 0.0}, {"order": "parallel spins", "energy_meV_per_magnetic_atom": 0}, {"order": "spins opposed in all of the Cu–Cu pairs at 5.16 Å, half at 5.30 Å and half at 5.97 Å", "energy_meV_per_magnetic_atom": 0.1}, {"order": "spins opposed in all of the Cu–Cu pairs at 5.16 Å, half at 5.30 Å and all at 5.97 Å", "energy_meV_per_magnetic_atom": 0.1}]}, "structure": {"cell": {"a": 5.253, "c": 10.435}, "sites": [["Sr", "2b", 0, 0, 0], ["Cu", "2c", "1/3", "2/3", 0.25], ["Mg", "2d", "2/3", "1/3", 0.25], ["F", "12i", 0.0055, 0.3685, 0.6442]], "relaxed_in": "r²SCAN", "starting_structure": "a calculated one from the Alexandria database"}, "ground_state": {"method": "r²SCAN", "program": "dft", "energy_above_hull_meV_per_atom": 49}, "notes_on_the_results": {"notes": ["By their coarse meshes of k-points, the list's energies can be several meV off.", "The runs in the list of orders had another structure, spin state or filling of the orbitals than the ground state, so their energies don't measure the coupling of its spins.", "The lowest orders that were compared lie within 1 meV per magnetic atom of each other, so in this method the crystal would order only below about 10 K, if at all, unless other pairs of spins couple more strongly.", "The magnetic order is undecided, since the lowest states are too close to rank with confidence. One of them has opposed spins and no net moment, and the values are for another.", "This is the lowest state found from 15 collinear starts. The list's distances and energies, per Cu, are from rougher runs with fewer k-points, on one structure close to the final one. With the two compared states relaxed and with the full k-points, the best other state lies within 0.1 meV per Cu of it. The gap depends on the order: in r²SCAN and on the same k-points, another state, with opposed spins and no net moment, has a gap that is 0.05 eV wider. The list leaves out further states, from +0.1 up.", "Parallel spins gain 280 meV per Cu on leaving the crystal's symmetry, under which the electrons share a degenerate level's orbitals equally. That comes from filling some of those orbitals rather than others, together with the distortion, and mostly from the filling if the atoms hardly move.", "A distortion to a lower symmetry strains the crystal by up to 2.4% and shifts atoms by up to 0.09 Å, which is averaged out in the structure that is given. Before that averaging, Cu has 6 F (2 at 1.90, 2 at 2.07 and 2 at 2.10 Å).", "Without a U, the gap in r²SCAN of a compound with moments on an open d shell can be several times too narrow."]}}